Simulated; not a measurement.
{"material": "amorphous SiO₂/largely crystalline HfO₂ with an oxide layer of 50% Sn and 50% Zr", "family": "dipole layers between amorphous silica and largely crystalline hafnia", "design": {"dopant": "Zr", "codopant": "Sn", "share": 50}, "added_cations_1e14_per_cm2": {"Sn": 3.63, "Zr": 3.63}, "method": "Learned potentials made this structure. NEP89 quenched the two films, and PET-MAD relaxed them, and then, with every mass set to 25 u, melted the middle of the stack at 5000 K, held it at 3200 K for 4.5 ps, cooled it to 1400 K in 9 ps and then to 100 K, and relaxed it. r²SCAN at 500 eV (PAW, Γ point, dipole correction) then relaxed it for up to 12 steps, towards 0.12 eV/Å. Atoms tagged 0 stayed where the potentials put them, and those tagged 2 moved as one body. The undoped stacks' and crystalline oxides' values were calculated beforehand in the DFT code, with the same PAW files. A threshold shift is the vacuum step of a blank, which is the same stack with a layer of HfO₂, less this stack's.", "check_against_measurements": "This method missed its check: for six elements, differences between mean shifts were 0.32 V off, where 0.25 was allowed and predicting no change gives 0.44. That supports a large change's direction, and not its size. The other quantities are unchecked. No measured shift was compared for Sn. No measured shift was compared for Zr.", "limits": "There is no silicon channel, gate metal or fixed charge, and the layer was put at the interface by hand. The potentials have no explicit long-range electrostatics. PET-MAD's energies favour large dipoles more than r²SCAN's do, so it probably exaggerates differences between layers. The slab's free faces can set its gap. The melt's height is fixed by an assumed volume for each oxide, which the added thickness mostly repeats.", "note": "This is one small glass. Its step scatters from glass to glass by 0.6 to 1.2 V, depending on the layer, so only the mean of many is a prediction. A state's shares are as the DFT code divides it among the atoms, and another division would give other shares.", "zero_of_the_shifts": "The blank only adds HfO₂ to HfO₂, which should shift nothing, yet its vacuum step lies 0.26 ± 0.05 V from that of the stack with no layer, for an unknown cause. So the zero of these shifts is unsure by about that much, and those from the blank were mostly more negative than the measured ones. This layer's mean shift is negative from the blank and positive from the stack with no layer, so the calculation doesn't show which way it moves a threshold.", "threshold_shift_of_all_cells_V": {"mean": -0.092, "standard_error": 0.066, "cells": 121, "mean_from_the_stack_with_no_layer": 0.193}, "r2SCAN": {"vacuum_step_hafnia_less_silica_eV": -2.598, "slab_gap_eV": 3.307, "highest_filled_state_shares": {"Si": 0.03, "O": 0.96, "Hf": 0.0, "Sn": 0.01, "Zr": 0.01}, "lowest_empty_state_shares": {"Si": 0.02, "O": 0.54, "Hf": 0.21, "Sn": 0.22, "Zr": 0.01}, "threshold_shift_V": 0.993, "largest_force_left_eV_per_angstrom": 0.086, "dopants": {"Sn": {"effective_coordination_number": 5.16, "oxygen_bond_angstrom": 2.032, "share_of_its_oxygens_on_Si": 0.33, "share_of_its_oxygens_on_Hf": 0.71}, "Zr": {"effective_coordination_number": 4.81, "oxygen_bond_angstrom": 2.056, "share_of_its_oxygens_on_Si": 0.44, "share_of_its_oxygens_on_Hf": 0.61}}, "Si_O_Si_bridges": 40, "oxygens_on_one_Si": 16, "O_O_bonds": 0}, "structure_from_the_learned_potentials": {"cell_angstrom": [10.5, 10.5, 29.0], "elements": "Si Si O O Si O O Si O Si Si Si O O O O Si Si O O O O Si O O O O O Si O Si O O O O O Si O Si O Si O O O O O O O O O Si O Si Si Si Si O Si O O O O O Si Si O O O O O O Si O Hf O Hf O O O O O O O O O Hf O Hf Hf O O O O O O Hf Hf O Hf Hf O O O O O O Hf Hf O Hf Hf Hf O O Hf O Hf O O Hf O Hf O O Hf Hf O Hf O O O O O O Hf O O O O Hf O Hf O O Sn O O Zr Zr O Zr O O Zr O O O O O Sn O O O Sn O O O Sn", "tags": "011000010001101000101101010110100101011010111000000101110001111011010101222121111121211212211212111121122221112122212222222212112221112211221111111111111111111111111111", "positions_angstrom": [[4.136, 7.156, 6.253], [6.192, 9.807, 12.46], [7.56, 2.194, 10.749], [8.192, 3.64, 8.571], [0.783, 10.255, 5.905], [3.46, 0.611, 8.937], [5.888, 6.121, 8.472], [5.514, 7.627, 11.742], [10.328, 5.417, 7.85], [1.398, 2.364, 6.399], [1.23, 7.497, 5.824], [1.947, 6.832, 15.94], [7.208, 9.731, 13.707], [1.045, 3.868, 5.975], [2.689, 2.598, 10.182], [9.166, 0.664, 8.77], [3.33, 0.616, 7.33], [4.938, 7.411, 8.868], [2.86, 7.109, 12.059], [4.761, 0.127, 6.791], [6.438, 3.148, 12.969], [9.912, 5.038, 14.231], [5.347, 4.935, 7.45], [2.934, 0.096, 11.528], [4.253, 4.158, 8.359], [6.616, 8.761, 11.282], [7.31, 9.97, 7.006], [1.402, 6.318, 9.693], [9.822, 8.237, 10.996], [4.71, 5.647, 6.134], [8.535, 3.337, 10.13], [0.608, 2.029, 7.78], [0.932, 1.259, 5.27], [1.012, 0.607, 9.943], [3.703, 7.352, 7.812], [3.334, 4.976, 10.733], [5.804, 9.42, 7.074], [5.164, 3.06, 10.631], [0.964, 5.126, 13.675], [8.168, 1.87, 6.625], [10.465, 1.527, 9.177], [9.794, 10.191, 6.501], [4.843, 8.771, 12.834], [5.753, 0.782, 12.019], [0.9, 8.442, 11.172], [0.265, 6.257, 5.381], [1.03, 7.616, 7.454], [5.348, 8.243, 6.006], [2.071, 10.156, 6.923], [5.714, 8.797, 8.578], [7.937, 3.423, 6.998], [10.045, 2.763, 10.124], [8.584, 0.428, 7.248], [2.563, 0.967, 10.233], [3.858, 3.702, 9.915], [2.134, 6.001, 11.108], [6.418, 3.913, 6.821], [10.377, 4.962, 6.288], [2.784, 7.264, 5.396], [4.638, 7.334, 10.425], [9.119, 9.57, 11.583], [8.411, 4.59, 11.147], [1.843, 3.835, 13.977], [0.256, 6.779, 8.619], [6.195, 2.291, 11.6], [9.156, 7.19, 12.235], [2.973, 2.084, 6.7], [9.613, 7.581, 9.487], [0.846, 8.879, 5.054], [0.979, 5.357, 12.082], [8.918, 4.305, 6.043], [2.353, 2.623, 14.927], [3.524, 0.454, 23.882], [10.143, 7.452, 22.418], [6.01, 2.203, 22.118], [6.048, 3.715, 18.396], [6.007, 5.702, 22.126], [7.218, 1.873, 18.838], [1.547, 0.317, 17.122], [7.43, 4.134, 19.812], [4.57, 2.208, 18.252], [9.026, 6.948, 17.641], [0.758, 9.201, 22.126], [4.569, 5.245, 18.117], [0.756, 5.703, 22.132], [8.21, 8.654, 16.655], [9.725, 9.239, 18.228], [2.23, 2.203, 23.51], [1.002, 10.139, 15.386], [8.772, 3.951, 23.887], [8.733, 2.208, 21.923], [1.399, 1.368, 14.558], [9.616, 0.406, 20.271], [3.486, 2.21, 21.926], [7.358, 7.279, 19.946], [10.143, 3.952, 22.415], [3.443, 2.2, 19.863], [9.335, 9.843, 15.505], [8.577, 5.741, 19.653], [8.863, 2.452, 19.815], [6.008, 9.202, 22.123], [7.014, 5.286, 17.317], [9.918, 4.128, 20.31], [3.484, 9.2, 21.93], [3.521, 3.952, 23.885], [8.73, 5.701, 21.93], [2.229, 5.701, 23.515], [3.536, 9.337, 19.769], [7.399, 4.796, 14.721], [8.404, 8.941, 19.853], [2.229, 9.201, 23.514], [0.556, 7.444, 18.361], [8.772, 0.455, 23.877], [8.77, 7.452, 23.888], [7.478, 9.201, 23.511], [1.223, 5.781, 16.979], [10.146, 0.453, 22.41], [6.331, 3.951, 23.936], [3.481, 5.701, 21.928], [7.48, 2.203, 23.507], [3.521, 7.451, 23.883], [4.896, 0.453, 22.412], [6.333, 0.454, 23.936], [1.081, 3.951, 23.942], [3.469, 5.611, 19.803], [7.478, 5.701, 23.513], [8.585, 7.341, 15.05], [8.755, 5.479, 16.014], [1.083, 0.453, 23.936], [1.08, 7.454, 23.946], [6.33, 7.453, 23.939], [4.77, 0.426, 20.261], [4.296, 9.674, 17.864], [1.672, 8.9, 19.154], [4.892, 3.952, 22.411], [8.732, 9.198, 21.928], [4.708, 3.897, 20.302], [9.894, 7.44, 20.185], [0.758, 2.204, 22.123], [4.893, 7.45, 22.412], [3.918, 2.266, 14.656], [5.318, 6.125, 16.463], [4.3, 7.48, 20.178], [1.712, 6.276, 19.426], [0.623, 0.207, 18.811], [5.754, 0.148, 15.909], [6.358, 2.715, 16.569], [5.882, 0.691, 17.785], [4.445, 9.2, 15.881], [9.537, 4.415, 17.606], [2.291, 8.954, 12.524], [0.531, 9.081, 13.659], [6.265, 6.384, 12.425], [8.028, 5.512, 12.821], [7.218, 9.607, 18.283], [1.098, 8.142, 16.427], [3.515, 7.194, 16.281], [2.195, 0.656, 19.976], [1.682, 6.4, 14.431], [5.644, 3.274, 14.79], [2.122, 3.092, 16.47], [2.265, 3.743, 19.305], [4.724, 4.99, 15.066], [9.031, 8.924, 13.538], [6.152, 7.963, 16.174], [10.419, 2.11, 18.525], [2.866, 9.449, 14.664], [0.926, 3.796, 17.823]]}, "structure_after_r2SCAN": {"cell_angstrom": [10.5, 10.5, 29.0], "elements": "Si Si O O Si O O Si O Si Si Si O O O O Si Si O O O O Si O O O O O Si O Si O O O O O Si O Si O Si O O O O O O O O O Si O Si Si Si Si O Si O O O O O Si Si O O O O O O Si O Hf O Hf O O O O O O O O O Hf O Hf Hf O O O O O O Hf Hf O Hf Hf O O O O O O Hf Hf O Hf Hf Hf O O Hf O Hf O O Hf O Hf O O Hf Hf O Hf O O O O O O Hf O O O O Hf O Hf O O Sn O O Zr Zr O Zr O O Zr O O O O O Sn O O O Sn O O O Sn", "tags": "011000010001101000101101010110100101011010111000000101110001111011010101222121111121211212211212111121122221112122212222222212112221112211221111111111111111111111111111", "positions_angstrom": [[4.136, 7.156, 6.253], [6.088, 10.06, 12.408], [7.585, 2.315, 10.839], [8.192, 3.64, 8.571], [0.783, 10.255, 5.905], [3.46, 0.611, 8.937], [5.888, 6.121, 8.472], [5.502, 7.837, 11.724], [10.328, 5.417, 7.85], [1.398, 2.364, 6.399], [1.23, 7.497, 5.824], [1.808, 7.597, 15.717], [7.182, 10.071, 13.588], [1.045, 3.868, 5.975], [2.746, 2.634, 10.206], [9.166, 0.664, 8.77], [3.33, 0.616, 7.33], [4.938, 7.411, 8.868], [2.899, 7.254, 11.994], [4.761, 0.127, 6.791], [6.465, 3.431, 12.943], [9.921, 5.589, 14.223], [5.347, 4.935, 7.45], [2.967, 0.146, 11.506], [4.253, 4.158, 8.359], [6.513, 9.041, 11.217], [7.31, 9.97, 7.006], [1.434, 6.388, 9.657], [9.809, 8.383, 10.896], [4.71, 5.647, 6.134], [8.564, 3.402, 10.124], [0.608, 2.029, 7.78], [0.932, 1.259, 5.27], [1.023, 0.658, 9.959], [3.703, 7.352, 7.812], [3.293, 5.04, 10.742], [5.804, 9.42, 7.074], [5.216, 3.278, 10.624], [0.943, 5.756, 13.647], [8.168, 1.87, 6.625], [10.456, 1.541, 9.173], [9.794, 10.191, 6.501], [4.829, 8.957, 12.862], [5.619, 1.046, 12.046], [0.882, 8.541, 11.148], [0.265, 6.257, 5.381], [1.03, 7.616, 7.454], [5.348, 8.243, 6.006], [2.071, 10.156, 6.923], [5.714, 8.797, 8.578], [7.937, 3.423, 6.998], [10.054, 2.786, 10.123], [8.584, 0.428, 7.248], [2.577, 1.015, 10.216], [3.855, 3.785, 9.917], [2.154, 6.137, 11.074], [6.418, 3.913, 6.821], [10.377, 4.962, 6.288], [2.784, 7.264, 5.396], [4.675, 7.386, 10.429], [9.088, 9.757, 11.364], [8.484, 4.736, 11.046], [2.018, 4.73, 14.205], [0.256, 6.779, 8.619], [6.193, 2.509, 11.624], [9.148, 7.44, 12.183], [2.973, 2.084, 6.7], [9.616, 7.621, 9.449], [0.846, 8.879, 5.054], [0.923, 5.63, 12.051], [8.918, 4.305, 6.043], [2.358, 3.347, 14.98], [3.427, 1.297, 23.675], [10.047, 8.295, 22.211], [5.913, 3.046, 21.911], [5.974, 4.496, 18.239], [5.911, 6.544, 21.918], [7.105, 2.653, 18.755], [1.38, 1.012, 16.861], [7.348, 4.962, 19.631], [4.496, 3.007, 18.063], [8.905, 7.724, 17.491], [0.662, 10.043, 21.919], [4.474, 6.022, 17.93], [0.659, 6.546, 21.925], [8.099, 9.417, 16.427], [9.615, 10.036, 18.018], [2.134, 3.046, 23.303], [0.925, 10.91, 15.088], [8.675, 4.794, 23.68], [8.636, 3.05, 21.716], [1.363, 2.201, 14.405], [9.544, 1.232, 20.067], [3.389, 3.052, 21.719], [7.269, 8.108, 19.757], [10.046, 4.795, 22.208], [3.364, 3.015, 19.659], [9.274, 10.508, 15.264], [8.498, 6.57, 19.472], [8.78, 3.283, 19.611], [5.912, 10.044, 21.916], [6.896, 6.008, 17.067], [9.849, 4.956, 20.128], [3.387, 10.043, 21.723], [3.425, 4.795, 23.678], [8.633, 6.544, 21.723], [2.133, 6.544, 23.308], [3.433, 10.166, 19.544], [7.478, 5.176, 14.585], [8.308, 9.764, 19.646], [2.133, 10.044, 23.306], [0.438, 8.266, 18.13], [8.676, 1.298, 23.67], [8.674, 8.295, 23.681], [7.382, 10.043, 23.304], [1.034, 6.5, 16.667], [10.05, 1.295, 22.203], [6.234, 4.794, 23.729], [3.384, 6.544, 21.721], [7.384, 3.046, 23.3], [3.424, 8.294, 23.676], [4.8, 1.296, 22.205], [6.236, 1.297, 23.729], [0.984, 4.793, 23.735], [3.389, 6.434, 19.599], [7.382, 6.544, 23.306], [8.538, 7.954, 14.939], [8.685, 6.134, 15.89], [0.987, 1.296, 23.729], [0.984, 8.297, 23.739], [6.234, 8.296, 23.732], [4.661, 1.247, 20.07], [4.207, 10.483, 17.652], [1.565, 9.702, 18.963], [4.796, 4.795, 22.204], [8.636, 10.041, 21.721], [4.636, 4.722, 20.101], [9.813, 8.27, 19.991], [0.662, 3.047, 21.916], [4.797, 8.293, 22.205], [3.911, 2.932, 14.75], [5.192, 6.86, 16.26], [4.188, 8.309, 19.967], [1.64, 7.057, 19.088], [0.516, 1.011, 18.572], [5.738, 0.854, 15.689], [6.371, 3.365, 16.483], [5.827, 1.494, 17.568], [4.387, 9.944, 15.692], [9.419, 5.206, 17.579], [2.236, 9.088, 12.504], [0.454, 9.7, 13.464], [6.337, 6.635, 12.377], [8.089, 5.734, 12.67], [7.139, 10.416, 18.062], [0.996, 8.907, 16.225], [3.388, 7.888, 16.033], [2.106, 1.481, 19.705], [1.494, 7.254, 14.17], [5.674, 3.888, 14.691], [2.056, 3.705, 16.545], [2.167, 4.578, 19.216], [4.813, 5.647, 14.87], [9.004, 9.322, 13.353], [6.053, 8.678, 16.02], [10.335, 2.916, 18.329], [2.783, 10.111, 14.494], [0.836, 4.634, 17.736]]}, "run_times": ["melt and quench of 2 cells with the learned potential PET-MAD, 64 runs (168 atoms): 2,034 to 7,077 s each on 4 vCPUs (AMD EPYC, Intel Xeon).", "r²SCAN relaxation, 127 runs (168 atoms): 129 to 1,223 s each on 16 vCPUs (AMD EPYC, Intel Xeon).", "HSE06 single point, 4 runs (168 atoms): 592 to 696 s each on 16 vCPUs (AMD EPYC, Intel Xeon)."]}